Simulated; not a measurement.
{"formula": "BaMnO3", "space_group": "P6_3/mmc", "property": "the electronic and static permittivities, Born charges and optical vibrations at Γ", "method": {"name": "the dielectric response, starting from the crystal as relaxed in r²SCAN+D3", "program": "our DFT code", "run_in": "r²SCAN+D3, with HSE06's ε∞", "by_quantity": ["birefringence: HSE06, on the structure from r²SCAN+D3, of the electrons alone, at long wavelengths; in size", "electronic permittivity: HSE06, on the structure from r²SCAN+D3", "refractive index: HSE06, on the structure from r²SCAN+D3, of the electrons alone, at long wavelengths"], "in_general": "Perturbation theory gives the electronic permittivity and, except in most magnets, the Born charges. Where it can't take the ground state's functional, another stands in. Harmonic vibrations give the ions' part. Against measurements, r²SCAN's electronic permittivity was typically 5% off (HSE06's 2%), at worst 31% high or 66% low, and the top frequency 3%. Across 120 crystals, r²SCAN's static permittivity was typically 4% off below 20, and 21% above. Our DFT code gives the electrons' response and force constants. A repeat uses VASP. Our own scripts take slopes where runs give only forces or Berry phases, impose symmetry and sum rules, find the modes, and apply Gonze and Lee's formulas."}, "values": {"electronic_permittivity": "4.56 (in HSE06, on the structure from r²SCAN+D3)", "static_permittivity": 34.7, "refractive_index": "2.135 (in HSE06, on the structure from r²SCAN+D3)", "birefringence": "0.479 (in HSE06, on the structure from r²SCAN+D3)", "lowest_optical_vibration_at_Γ_in_cm⁻¹": "40 (in r²SCAN+D3)", "highest_vibration_at_Γ_without_the_longitudinal_shift_in_cm⁻¹": "679 (in r²SCAN+D3)", "highest_vibration_at_Γ_with_the_longitudinal_shift_in_cm⁻¹": 699}, "structure": {"cell": {"a": 5.687, "c": 4.79}, "sites": [["Ba", "2c", "1/3", "2/3", 0.25], ["Mn", "2a", 0, 0, 0], ["O", "6h", 0.851, 0.702, 0.25]], "relaxed_in": "r²SCAN+D3", "starting_structure": "a calculated one from the Materials Project"}, "notes_on_the_results": {"notes": ["Our DFT code calculated the vibrations at Γ and the Born charges in r²SCAN+D3, from the forces and the Berry phases with atoms moved, for the relaxed crystal, in its magnetic order and averaged over that order's domains. Perturbation theory here doesn't take that functional with spin, so the electronic permittivity is HSE06's, on the same structure. The field's k-mesh was a little too coarse. So the response is corrected by half of the change that PBEsol+U shows from that mesh to a converged one, since HSE06's electronic permittivity changed by about that share in our tests. Uncorrected, its mean is 4.54. In our tests HSE06's electronic permittivity was 5% below the measured one in MnO, and 7 to 25% below PBEsol+U's in four oxides.", "Electronic permittivity ε∞, with the ions held: 3.86 in the plane of a and b and 5.97 along c, with a mean of 4.56. Well below the gap and above the vibrations, the mean gives a refractive index of 2.135, and the birefringence is 0.479, with the higher index for a field along c.", "Born charges in e, as means over directions: Ba +3.00 (principal values +2.63, +3.19 and +3.19), Mn +3.44 (principal values +2.00, +2.00 and +6.33), O −2.15 (principal values −2.99, −2.19 and −1.27).", "Static permittivity, with the ions free and the cell held: 12.1 in the plane of a and b and 79.8 along c, with a mean of 34.7. Of the 30.1 that the ions add to the mean, 20.6 comes from the vibration at 40 cm⁻¹ (kinetic energy 43% Ba, 29% Mn and 28% O), 4.76 from that at 143 cm⁻¹ (43% Ba, 29% O and 28% Mn) and 4.02 from that at 376 cm⁻¹ (52% O and 48% Mn). The polar vibrations' mean frequency, weighted by what each adds and taken over inverse squares, is 48 cm⁻¹.", "Optical vibrations at Γ, without the longitudinal shift, run from 40 to 679 cm⁻¹, and number 27. The lowest one's kinetic energy is 43% Ba, 29% Mn and 28% O, and the highest one's 100% O. With the field that a long polar wave brings, the highest frequency in any direction is 699 cm⁻¹, and that vibration's kinetic energy is 67% O and 32% Mn.", "For comparison, the crystal was relaxed again and calculated wholly in PBEsol, with a U of 3.9 eV on Mn, without dispersion forces. Its volume there is 0.1% smaller. That gives a mean electronic permittivity of 5.20 and no firm static one, with the lowest vibration at 30i cm⁻¹."], "on_the_method": {"caveats": ["Our DFT code calculated the vibrations at Γ and the Born charges in r²SCAN+D3, from the forces and the Berry phases with atoms moved, for the relaxed crystal, in its magnetic order and averaged over that order's domains. Perturbation theory here doesn't take that functional with spin, so the electronic permittivity is HSE06's, on the same structure. The field's k-mesh was a little too coarse. So the response is corrected by half of the change that PBEsol+U shows from that mesh to a converged one, since HSE06's electronic permittivity changed by about that share in our tests. Uncorrected, its mean is 4.54. In our tests HSE06's electronic permittivity was 5% below the measured one in MnO, and 7 to 25% below PBEsol+U's in four oxides."]}}, "run_times": {"this_calculation": ["Our DFT code, r²SCAN+D3 finite-difference Γ-point phonons with their ground state (20 atoms, 60 k-points, spin-polarised): 8.8 min on 16 vCPUs (AMD EPYC).", "Our DFT code, r²SCAN+D3 single point with Berry-phase polarisation, 13 runs (20 atoms, 90 k-points, spin-polarised): 40 s to 2.2 min each on 16 vCPUs, summing to 18 min.", "Our DFT code, HSE06 single point (20 atoms, 18 k-points, spin-polarised): 21 s on 16 vCPUs (AMD EPYC).", "Our DFT code, HSE06 DFPT permittivity and Born charges with their ground state (20 atoms, 18 k-points, spin-polarised): 11 min on 32 vCPUs (AMD EPYC).", "Our DFT code, PBEsol+U single point, 3 runs (20 atoms, spin-polarised): from 8 s (36 k-points) to 22 s (144 k-points) on 4 vCPUs (AMD EPYC), summing to 49 s.", "Our DFT code, PBEsol+U single point with band energies, 4 runs (20 atoms, 144 k-points, spin-polarised): from 13 s to 22 s (both of those: bands at 72 k-points) on 16 vCPUs, summing to 62 s.", "Our DFT code, PBEsol+U DFPT permittivity and Born charges with their ground state, 2 runs (20 atoms, spin-polarised): 54 s (18 k-points) and 2.8 min (60 k-points, 240-point k-mesh for the field's response in a reduced basis) on 16 vCPUs (AMD EPYC).", "Our DFT code, PBEsol+U relaxation (20 atoms, 36 k-points, spin-polarised, 5 steps): 9 s on 16 vCPUs (AMD EPYC).", "Our DFT code, PBEsol+U DFPT Γ-point phonons, permittivity and Born charges with their ground state (20 atoms, 72 k-points, 192-point k-mesh for the field's response in a reduced basis, spin-polarised): 21 min on 16 vCPUs (AMD EPYC).", "Together these used 20 vCPU-hours."]}}